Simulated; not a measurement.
{"material": "amorphous AlN", "defect": "Mg in place of Al", "method": "These results are calculated by density functional theory, in the hybrid HSE06 unless a key names another functional. The film is modelled by 6 periodic cells, with no surface, which were chosen from 12 for a low energy and a wide gap. First the learned potential PET-MAD-S 1.6 quenched them from the melt at about 100 K/ps, with springs to keep hot anions from pairing. r²SCAN then aged each by keeping whichever of over 100 local disturbances lowered it, and r²SCAN+rVV10 relaxed it to zero stress. Plain r²SCAN then relaxed its atoms once more. Each site is a random Al atom of a cell. The film only relaxes about the defect, and isn't melted or annealed with it, so an impurity that was there during growth may be bonded otherwise. Our plane-wave PAW DFT code relaxed each charge at fixed volume and spin, first in r²SCAN (500 eV) from distorted starts and from the neighbouring charges' structures, and then in HSE06 (450 eV) from the best of those, at the k-point (¼, ¼, ¼), with Γ too for the band edges. Spin–orbit coupling and zero-point motion are left out. Charged cells have Kumagai and Oba's correction, and vertical levels that of Gake et al., both in our own code, with the film's dielectric constants from perturbation theory in r²SCAN, at Γ in one to three of its cells.", "known_error": "In our tests, mostly on vacancies, H and main-group guests in oxides and nitrides, a site's thermodynamic level in HSE06 moved by 0.05 eV in VASP at the same structures (root mean square), by 0.2 in a cell four times as large, and by 0.2 with 60% more starts, which moved a mean of six sites by 0.1. Most hardly moved, and a few by 1 eV or more. Those starts moved HSE06's vertical levels by 0.4 eV, and formation energies in both HSE06 and r²SCAN by 0.2, apart from two sites in Si₃N₄. Where we compared them, HSE06's gaps of such cells lay from about 1.5 eV under measured ones (SiO₂ and AlN) to about 1 over (Nb₂O₅), so whether a level near an edge is in a real film's gap isn't settled.", "check_against_measurements": "We found no measured level of an identified defect in an amorphous nitride. In HSE06, eleven vertical levels in amorphous oxides were 0.9 eV from measured absorption, photoemission and detrapping energies (root mean square), which misses our bar of 0.6, though an absorption also has the attraction that these leave out. The error in a change was 1.2 eV, against 2.1 for predicting none. HSE06's thermodynamic levels in two silicate glasses failed against redox potentials in melts: under 80% of pairs were in order, and changes were worse than predicting none. A melt compensates each charge and these cells don't, and the errors follow the defect's charge, by about 1 eV for each unit.", "definitions": "A level is the Fermi level at which two relaxed charges are equal in energy, whatever barrier lies between them. A vertical level keeps the atoms of its first charge, and has no attraction between electron and hole. Each method's edges are its own highest filled and lowest empty levels of the same cell with nothing added. They can be tail states, and they and the film's own traps can lie on the miscoordinated atoms that a fast quench leaves. U is the level at which a charge gains an electron less that at which it loses one. It is given only at sites where every carrier is on or beside the defect, and the spin on the Mg changes in both steps with no bond between anions made or broken, so its mean needn't be the difference of the mean levels. A carrier counts as spread if under about half of it lies in a sphere of 15 atoms' volume. So small a cell can't hold a shallow, hydrogen-like state. A state with no unpaired electron is spin-restricted. Each method has its own state of each charge, which is the lowest that it found, except that one with a spread carrier has to be 0.7 eV lower to count, and one with a carrier trapped elsewhere 0.5 eV. Charges that weren't tried can be lower, as the film itself can trap further carriers. A bond is any contact within 0.45 Å of the covalent radii's sum that no third atom bridges at over 80°. Formation energies have the Fermi level at the method's own valence edge, and exchange atoms with hcp Mg and fcc Al. They leave out what the glass itself gained, where undoing the defect shows a gain. If the Mg held all the change, its formal valence would be the charge plus 3. An atom's spin or share is that in its Voronoi cell.", "charges_tried": ["0", "−1"], "site": "5 of 6", "place_angstrom": [10.3, 7.6, 4.13], "bonds_of_the_Al_that_was_there_in_r2scan": "N at 1.80, N at 1.85, N at 1.90 Å", "the_host_cells_atoms_by_number_of_bonds_in_r2scan": {"Al": {"3": 2, "4": 50, "5": 2}, "N": {"3": 3, "4": 48, "5": 3}}, "structure_before_relaxing_made_from_the_r2scan_host": {"lattice_angstrom": [[10.479, -0.015, 0.032], [-0.015, 10.631, 0.062], [0.032, 0.062, 10.522]], "positions_angstrom": {"Al1": [3.15, 1.69, 5.89], "Al2": [1.75, 6.84, 5.74], "Al3": [10.29, 4.78, 3.6], "Al4": [6.52, 10.63, 10.24], "Al5": [8.08, 7.09, 2.48], "Al6": [2.25, 2.77, 8.8], "Al7": [0.48, 4.71, 6.62], "Al8": [5.97, 8.87, 3.47], "Al9": [9.98, 8.97, 7.02], "Al10": [8.47, 1.55, 9.95], "Al11": [3.83, 9.45, 5.52], "Al12": [2.97, 8.74, 2.9], "Al13": [4.85, 1.46, 7.86], "Al14": [4.55, 6.6, 1.9], "Al15": [8.0, 0.51, 7.07], "Al16": [7.97, 5.59, 5.41], "Al17": [8.32, 9.63, 1.28], "Al18": [0.63, 9.84, 2.33], "Al19": [9.01, 6.24, 8.34], "Al20": [2.17, 10.35, 8.19], "Al21": [5.87, 0.84, 5.16], "Al22": [10.29, 8.22, 10.36], "Al23": [2.81, 4.69, 3.76], "Al24": [1.4, 5.69, 9.27], "Al25": [7.61, 2.98, 6.95], "Al26": [4.69, 9.55, 8.3], "Al27": [9.5, 5.53, 0.59], "Al28": [3.67, 4.59, 6.86], "Al29": [9.61, 3.19, 1.52], "Al30": [6.46, 1.45, 2.33], "Al31": [1.29, 6.65, 1.68], "Al32": [5.45, 3.51, 4.5], "Al33": [6.77, 8.62, 6.18], "Al34": [7.8, 8.93, 8.92], "Al35": [0.27, 1.67, 6.6], "Al36": [8.44, 10.18, 4.32], "Al37": [1.11, 10.14, 5.19], "Al38": [8.29, 2.49, 4.54], "Al39": [2.15, 4.25, 1.29], "Al40": [4.29, 5.2, 9.83], "Al41": [3.2, 1.28, 3.08], "Al42": [3.3, 7.14, 7.7], "Al43": [6.4, 7.1, 0.09], "Al44": [0.46, 1.57, 3.57], "Al45": [6.67, 4.56, 1.71], "Al46": [0.76, 0.87, 0.32], "Al47": [4.6, 3.0, 1.59], "Al48": [9.87, 3.48, 9.01], "Al49": [4.78, 6.69, 4.98], "Al50": [6.12, 6.61, 7.74], "Al51": [3.08, 8.1, 10.41], "Al52": [7.17, 4.3, 9.81], "Al53": [3.65, 0.27, 0.32], "N54": [0.52, 8.19, 5.66], "N55": [8.35, 9.56, 6.15], "N56": [5.46, 4.02, 0.19], "N57": [6.38, 1.46, 6.85], "N58": [1.44, 0.96, 2.08], "N59": [7.03, 8.83, 0.12], "N60": [2.55, 4.32, 9.96], "N61": [4.51, 6.86, 0.05], "N62": [4.45, 1.88, 4.63], "N63": [1.21, 5.18, 4.79], "N64": [0.7, 3.12, 7.72], "N65": [4.61, 1.12, 1.71], "N66": [10.1, 2.3, 10.51], "N67": [3.46, 7.63, 5.92], "N68": [1.12, 8.05, 2.85], "N69": [10.17, 9.85, 0.72], "N70": [7.52, 0.82, 0.94], "N71": [9.23, 7.23, 1.07], "N72": [8.23, 4.23, 0.87], "N73": [10.2, 10.42, 3.93], "N74": [2.76, 10.07, 4.18], "N75": [8.03, 3.07, 8.78], "N76": [2.99, 3.21, 2.56], "N77": [7.16, 3.85, 5.32], "N78": [7.3, 1.01, 3.95], "N79": [6.04, 3.28, 2.76], "N80": [4.96, 0.36, 9.4], "N81": [1.91, 5.82, 7.39], "N82": [6.17, 8.52, 7.93], "N83": [3.09, 8.7, 8.66], "N84": [1.46, 1.66, 5.15], "N85": [6.47, 6.35, 1.88], "N86": [8.98, 1.88, 6.21], "N87": [9.02, 6.21, 3.88], "N88": [6.53, 6.78, 5.82], "N89": [3.71, 0.08, 6.93], "N90": [3.1, 9.31, 1.16], "N91": [3.58, 2.82, 7.44], "N92": [2.9, 5.79, 2.19], "N93": [2.22, 0.99, 9.6], "N94": [9.24, 5.37, 6.74], "N95": [5.63, 9.62, 5.1], "N96": [1.43, 7.2, 10.4], "N97": [7.24, 6.08, 9.14], "N98": [9.44, 8.08, 8.59], "N99": [7.76, 8.91, 3.01], "N100": [4.2, 4.88, 5.02], "N101": [8.02, 0.14, 8.86], "N102": [0.66, 10.47, 7.12], "N103": [4.56, 7.74, 3.34], "N104": [0.38, 4.84, 1.72], "N105": [4.53, 5.74, 8.02], "N106": [10.12, 5.24, 9.42], "N107": [9.69, 2.97, 3.39], "Mg108": [10.3, 7.6, 4.13]}}, "gap_in_hse06_ev": 3.39, "gap_in_r2scan_ev": 2.66, "levels": [{"charges": "0/−1", "above_valence_edge_in_hse06_ev": 0.92, "below_conduction_edge_in_hse06_ev": 2.47, "above_valence_edge_in_r2scan_ev": 0.41, "notes_on_hse06": ["Here a carrier lies mainly on the film's atoms beyond the defect's first neighbours at charge 0, in a trap that the film has anyway or that the defect made."]}], "states_in_hse06": [{"charge": "0", "unpaired_electrons": 1, "carriers": "some trapped elsewhere in the film", "lowest_of_the_charges_tried_at_fermi_levels": "below 0.92 eV", "formation_energy_in_r2scan_ev": 1.47, "bonds_of_the_added_Mg": "N at 1.97, N at 2.09, N at 2.11 Å", "atoms_with_most_spin": [{"atom": "N90", "spin": 0.81, "from_the_added_atom_angstrom": 4.9, "bonds": "Al at 1.87, Al at 1.92, Al at 1.93 Å"}], "other_minima": [{"uncorrected_energy_over_this_in_hse06_ev": 0.37, "unpaired_electrons": 1}], "unpaired_electrons_tried_in_either_method": [1], "starts": {"HSE06": 4, "r²SCAN": 9}, "largest_force_ev_per_angstrom": 0.025, "relaxed_positions_of_atoms_that_moved_over_0.15_angstrom": {"N68": [1.22, 8.14, 2.77], "N87": [8.9, 6.07, 3.84], "Mg108": [10.11, 7.77, 4.11]}}, {"charge": "−1", "unpaired_electrons": 0, "lowest_of_the_charges_tried_at_fermi_levels": "above 0.92 eV", "formation_energy_in_r2scan_ev": 1.89, "correction_included_in_hse06_ev": 0.18, "bonds_of_the_added_Mg": "N at 1.98, N at 2.05, N at 2.12 Å", "other_minima": [{"uncorrected_energy_over_this_in_hse06_ev": 0.18, "unpaired_electrons": 0}], "unpaired_electrons_tried_in_either_method": [0], "starts": {"HSE06": 2, "r²SCAN": 6}, "largest_force_ev_per_angstrom": 0.009, "relaxed_positions_of_atoms_that_moved_over_0.15_angstrom": {"N87": [8.89, 6.07, 3.84], "Mg108": [10.11, 7.79, 4.11]}}]}